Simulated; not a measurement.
{"formula": "C29H29NO8S2", "space_group": "P1", "property": "spin–orbit splittings at the band edges", "method": {"name": "r²SCAN with spin–orbit coupling", "program": "dft", "known_error": "In our tests on 11 semiconductors with no atom heavier than tellurium, r²SCAN's split-off energies were typically 5% under the measured ones (in Carrier and Wei, arXiv:cond-mat/0403409), while its gaps are usually too narrow, and its spin splittings have had only one test against measurement (Sakano et al., arXiv:1205.3005)."}, "notes": ["The bands, and so the gap, were made self-consistent with spin–orbit coupling, with no atom moved.", "Coordinates of k are in the reciprocal axes of the conventional cell.", "The remaining notes are on the crystal's structure and ground state.", "In a crystal of molecules, the gap in r²SCAN+rVV10 was typically 35 to 45% narrower than by G₀W₀ in our tests."], "caution": "The crystal's structure or ground state is in some doubt; see the notes after the results.", "values": {"r²SCAN_gap_without_the_coupling_eV": 4.03, "r²SCAN_gap_with_the_coupling_eV": 4.03, "valence_top_at": "zone-boundary point k = (0, 0, 0.5)", "conduction_bottom_at": "zone-boundary point k = (0, 0, 0.5)", "valence_spin_splitting_meV": 0, "valence_spin_splitting_coefficient_α_eV_Å": "under 0.05", "conduction_spin_splitting_meV": 0, "conduction_spin_splitting_coefficient_α_eV_Å": "under 0.05"}, "structure": {"cell": {"a": 7.772, "b": 8.438, "c": 11.067, "alpha": 83.74, "beta": 78.53, "gamma": 71.53}, "sites": [["C", "1a", 0, 0, 0], ["C", "1a", 0.0012, 0.0932, 0.444], ["C", "1a", 0.0232, 0.5591, 0.5764], ["C", "1a", 0.0301, 0.6069, 0.691], ["C", "1a", 0.0832, 0.9672, 0.2352], ["C", "1a", 0.1067, 0.0911, 0.0268], ["C", "1a", 0.1276, 0.9501, 0.3631], ["C", "1a", 0.1396, 0.4046, 0.5353], ["C", "1a", 0.149, 0.073, 0.1445], ["C", "1a", 0.152, 0.5036, 0.7651], ["C", "1a", 0.1626, 0.5575, 0.8872], ["C", "1a", 0.2592, 0.2979, 0.6084], ["C", "1a", 0.2649, 0.3484, 0.7223], ["C", "1a", 0.3933, 0.8069, 0.6258], ["C", "1a", 0.4127, 0.8807, 0.7382], ["C", "1a", 0.5371, 0.7191, 0.1491], ["C", "1a", 0.5407, 0.4257, 0.1283], ["C", "1a", 0.534, 0.5566, 0.5202], ["C", "1a", 0.5851, 0.5687, 0.0746], ["C", "1a", 0.5873, 0.2828, 0.0629], ["C", "1a", 0.675, 0.5671, 0.9518], ["C", "1a", 0.6787, 0.2842, 0.9409], ["C", "1a", 0.6797, 0.2624, 0.4389], ["C", "1a", 0.6894, 0.4002, 0.5135], ["C", "1a", 0.7228, 0.4255, 0.8845], ["C", "1a", 0.7996, 0.092, 0.4667], ["C", "1a", 0.8044, 0.3645, 0.3867], ["C", "1a", 0.9353, 0.8919, 0.0867], ["C", "1a", 0.9761, 0.8776, 0.2048], ["H", "1a", 0.0442, 0.0793, 0.5343], ["H", "1a", 0.072, 0.5117, 0.962], ["H", "1a", 0.1191, 0.6933, 0.8895], ["H", "1a", 0.1135, 0.833, 0.4099], ["H", "1a", 0.1558, 0.1735, 0.956], ["H", "1a", 0.235, 0.141, 0.1663], ["H", "1a", 0.2695, 0.9482, 0.3589], ["H", "1a", 0.3022, 0.5082, 0.9076], ["H", "1a", 0.2573, 0.7916, 0.6324], ["H", "1a", 0.304, 0.999, 0.7548], ["H", "1a", 0.3524, 0.1801, 0.5741], ["H", "1a", 0.3629, 0.2676, 0.7772], ["H", "1a", 0.3992, 0.7978, 0.8201], ["H", "1a", 0.4169, 0.7242, 0.2203], ["H", "1a", 0.4222, 0.8808, 0.5412], ["H", "1a", 0.5125, 0.8342, 0.0912], ["H", "1a", 0.4671, 0.4278, 0.2223], ["H", "1a", 0.5457, 0.9035, 0.7258], ["H", "1a", 0.5537, 0.1721, 0.1053], ["H", "1a", 0.5528, 0.2775, 0.4066], ["H", "1a", 0.6498, 0.7126, 0.1972], ["H", "1a", 0.7059, 0.6789, 0.9085], ["H", "1a", 0.7586, 0.3637, 0.5922], ["H", "1a", 0.7776, 0.4554, 0.3107], ["H", "1a", 0.7923, 0.4249, 0.7894], ["H", "1a", 0.8541, 0.8213, 0.0622], ["H", "1a", 0.9276, 0.7927, 0.2736], ["H", "1a", 0.9326, 0.6438, 0.5187], ["H", "1a", 0.942, 0.7288, 0.7219], ["O", "1a", 0.0999, 0.5009, 0.3088], ["O", "1a", 0.3235, 0.2226, 0.3514], ["O", "1a", 0.4317, 0.604, 0.4451], ["O", "1a", 0.5287, 0.6425, 0.6162], ["O", "1a", 0.6471, 0.992, 0.9175], ["O", "1a", 0.7528, 0.9674, 0.4937], ["O", "1a", 0.7697, 0.1372, 0.7294], ["O", "1a", 0.9633, 0.0187, 0.8788], ["N", "1a", 0.9914, 0.2594, 0.384], ["S", "1a", 0.1499, 0.3497, 0.3844], ["S", "1a", 0.7515, 0.1015, 0.8601]], "relaxed_in": "r²SCAN+rVV10", "starting_structure": "a measured one from the Crystallography Open Database"}, "ground_state": {"method": "r²SCAN+rVV10", "program": "dft", "energy_above_hull_meV_per_atom": 226, "magnetic_order": "none"}, "notes_on_the_results": {"notes": ["Without the coupling, the conduction edge at the zone-boundary point k = (0, 0, 0.5) has three levels within 209 meV. With it, the second pair of levels there lies 102 meV higher than the first, and the third 209 meV higher. The closest fit to one threefold level has a split-off energy of under 1 meV. That doesn't count as a value, since unrelated levels can fit so small an energy by chance.", "Without the coupling, the valence edge isn't a threefold level that lies clear of the other bands, so it gets no split-off energy.", "Spins at the valence edge: the band's two branches lie within 1 meV of each other. Near the zone-boundary point k = (0, 0, 0.5) they have no splitting that is linear in k, or one with a coefficient under 0.05 eV Å.", "Spins at the conduction edge: the band's two branches lie within 1 meV of each other. Near the zone-boundary point k = (0, 0, 0.5) they have no splitting that is linear in k, or one with a coefficient under 0.05 eV Å.", "The remaining notes are on the crystal's structure and ground state.", "The crystal's relaxation moved far from the starting structure.", "Its volume ends 7% smaller than in the measured structure from which it began. The calculation leaves out thermal and zero-point expansion."]}, "run_times": {"this_property": ["r²SCAN single point, 2 runs (69 atoms): 12 s (18 k-points) and 42 s (60 k-points) on 16 vCPUs (AMD EPYC).", "r²SCAN single point with band energies, 2 runs (69 atoms, 18 k-points): 37 s (bands at 32 k-points) and 55 s (bands at 95 k-points) on 16 vCPUs.", "r²SCAN+SOC single point with band energies (69 atoms, 18 k-points, with a search for the band edges over many further k-points): 2.4 min on 16 vCPUs (AMD EPYC).", "Together these used 77 vCPU-minutes."]}}